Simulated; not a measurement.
{"formula": "YNiGa4", "space_group": "Cmcm", "property": "orbital make-up of the electronic states", "method": {"name": "r²SCAN, with Löwdin's projections of the states", "program": "our DFT code", "known_error": "In our tests on 61 crystals, our DFT code and VASP agreed within 0.05 eV on a centre and 1 point on a share nine times in ten, but another choice of orbitals often changes a share by 10 to 60% of itself, and typically moves a centre by 0.1 eV, or by 0.3 for an early metal's d and 0.7 for a metal's p."}, "notes": ["Our DFT code projects the states on free atoms' orbitals, made orthogonal by Löwdin's method, and our own script averages over energy, so counts and shares are approximate.", "A shell's centre is the mean energy of the middle 80% of its filled states, over all its element's atoms, and its marks are the means around their 10% and 90% points. Its count includes its share of the bonds, so a formally empty shell has one too.", "Energies are from the Fermi level, and states are counted down to −12 eV, or −17 for Y 4d, Ga 4s and Ga 4p. A shell may have gaps between its marks, so its centre is a mean and needn't be a level. Weight in a distant band can pull a mark far out, and the centre too.", "Densities of states are of both spins, and are converged to about 5%, except beside narrow peaks and in dips. Those at the Fermi level are averaged over about 0.1 eV, so beside a steep edge they take in its tail.", "The rest of the states lies in shells that aren't named, such as most elements' outer s, or in no orbital, as between the atoms. Most metals' empty p shells aren't projected on, so their neighbours' counts and shares take in part of that weight.", "The d shell of Y is wide enough to take in part of the neighbours' states, so its weight in the filled states and at the Fermi level can be too high."], "values": {"filled_shells": {"Y 4d": {"electrons_per_atom": 2.2, "centre_eV": -2.88, "lower_mark_eV": -7.3, "upper_mark_eV": -0.6}, "Ni 3d": {"electrons_per_atom": 8.9, "centre_eV": -2.43, "lower_mark_eV": -3.7, "upper_mark_eV": -1.4}, "Ga 4s": {"electrons_per_atom": 1.1, "centre_eV": -6.65, "lower_mark_eV": -10.1, "upper_mark_eV": -2.5}, "Ga 4p": {"electrons_per_atom": 2.1, "centre_eV": -3.77, "lower_mark_eV": -8.5, "upper_mark_eV": -0.9}}, "states_at_the_fermi_level_per_eV_per_atom": 0.3, "mean_states_per_eV_per_atom_in_ranges_from_the_fermi_level": {"−1.5 to 0 eV": 0.4, "−0.3 to 0 eV": 0.31, "0 to 0.3 eV": 0.25, "0 to 1.5 eV": 0.34}, "shares_at_the_fermi_level_percent": {"Ga 4p": 44, "Y 4d": 24, "Ni 3d": 17, "Ga 4s": 11, "the rest": 4}, "states_at_the_fermi_level_per_eV_per_atom_of_its_element": {"Y 4d": 0.43, "Ni 3d": 0.3, "Ga 4s": 0.048, "Ga 4p": 0.2}}, "structure": {"cell": {"a": 4.06, "b": 15.186, "c": 6.542}, "sites": [["Y", "4c", 0, 0.3816, 0.25], ["Ni", "4c", 0, 0.7243, 0.25], ["Ga", "4a", 0, 0, 0], ["Ga", "4c", 0, 0.5718, 0.25], ["Ga", "8f", 0, 0.1865, 0.0523]], "relaxed_in": "r²SCAN", "starting_structure": "a calculated one from the Materials Project"}, "ground_state": {"method": "r²SCAN", "program": "our DFT code", "energy_above_hull_meV_per_atom": 8, "magnetic_order": "none"}, "notes_on_the_results": {"notes": ["Within 1.5 eV of the Fermi level the density of states, per eV and atom and averaged over about 0.1 eV, is highest (0.76) at the lower end of that range. Within 1.5 eV of the Fermi level it is lowest (0.24) at +0.25 eV."]}, "run_times": {"this_property": ["Our DFT code, r²SCAN single point with density of states (12 atoms, 486 k-points, 2,890-point k-mesh for the density of states): 51 s on 16 vCPUs (AMD EPYC)."]}}